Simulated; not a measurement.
{"formula": "MgZr5", "space_group": "P-62m", "property": "Bader charges", "method": {"name": "r²SCAN, with Bader's analysis of the density", "program": "our DFT code", "known_error": "In our tests on over 100 crystals, our DFT code's and VASP's mean charges of an element differed by 0.01 e in the median, and by about 0.3 e at most, in perchlorates, where our DFT code's match a calculation with all the electrons."}, "notes": ["Sites are numbered by element in the order of the structure's list, and are given only where an element's atoms differ by 0.05 e or more.", "A Bader charge is not an oxidation state: in a salt it's usually smaller, and in an alloy it also counts how the atoms share the space.", "Our own script averages the atoms' charges, and gives any maximum of the density on a bond between two like atoms of a non-metal or metalloid to those atoms.", "Electrons between the atoms, as in an electride, count as an atom's unless the density has a maximum there."], "caution": "The crystal's structure or ground state is in some doubt; see the notes after the results.", "values": {"mean_charges_e": {"Mg": 1.41, "Zr": -0.28}, "charges_of_unlike_sites_e": {"Zr1": -0.32, "Zr2": -0.26}, "mean_basin_volumes_Å3": {"Mg": 7.0, "Zr": 26.3}}, "structure": {"cell": {"a": 5.558, "c": 5.179}, "sites": [["Mg", "1a", 0, 0, 0], ["Zr", "2c", "1/3", "2/3", 0], ["Zr", "3g", 0.3258, 0, 0.5]], "relaxed_in": "r²SCAN", "starting_structure": "a calculated one from the Open Quantum Materials Database"}, "ground_state": {"method": "r²SCAN", "program": "our DFT code", "energy_above_hull_meV_per_atom": 62, "magnetic_order": "none"}, "notes_on_the_results": {"notes": ["The remaining notes are on the crystal's structure and ground state.", "Another structure of this formula, one from Alexandria in space group P4/mmm, lies 11 meV per atom below the crystal."]}, "run_times": {"this_property": ["Our DFT code, r²SCAN single point with Bader charges (6 atoms, 810 k-points): 41 s on 4 vCPUs (Intel Xeon)."]}}